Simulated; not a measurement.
{"formula": "Ni2RhTe6", "space_group": "P-31m", "property": "Bader charges", "method": {"name": "r²SCAN+rVV10, with Bader's analysis of the density", "program": "our DFT code", "known_error": "In our tests on over 100 crystals, our DFT code's and VASP's mean charges of an element differed by 0.01 e in the median, and by about 0.3 e at most, in perchlorates, where our DFT code's match a calculation with all the electrons."}, "notes": ["A Bader charge is not an oxidation state: in a salt it's usually smaller, and in an alloy it also counts how the atoms share the space.", "Our own script averages the atoms' charges, and gives any maximum of the density on a bond between two like atoms of a non-metal or metalloid to those atoms.", "Electrons between the atoms, as in an electride, count as an atom's unless the density has a maximum there.", "The values leave out spin–orbit coupling."], "structure": {"cell": {"a": 6.748, "c": 5.298}, "sites": [["Ni", "2c", "1/3", "2/3", 0], ["Rh", "1a", 0, 0, 0], ["Te", "6k", 0.3398, 0, 0.2454]], "relaxed_in": "r²SCAN+rVV10", "starting_structure": "a calculated one from the Alexandria database"}, "values": {"mean_charges_e": {"Ni": 0.07, "Rh": -0.23, "Te": 0.01}, "mean_basin_volumes_Å3": {"Ni": 12.6, "Rh": 17.8, "Te": 27.7}}, "ground_state": {"method": "r²SCAN+rVV10", "program": "our DFT code", "energy_above_hull_meV_per_atom": 0, "magnetic_order": "none"}, "run_times": {"this_property": ["Our DFT code, r²SCAN+rVV10 single point with Bader charges (9 atoms, 640 k-points): 17 s on 16 vCPUs (AMD EPYC)."]}}